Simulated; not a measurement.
{"defect": "Ti in place of Hf", "place": "10.6 Å from the electrode's outer plane at interface 2, in the monoclinic HfO₂", "stack": "monoclinic HfO₂(010) between TiN(001) electrodes with 3.7 more O per nm²", "series": ["Ti in place of the oxide's cation, in a stack of monoclinic HfO₂(010) between TiN(001) electrodes with 3.7 more O per nm², by its depth", "Impurities in place of the oxide's cation in the middle of the oxide, in a stack of monoclinic HfO₂(010) between TiN(001) electrodes with 3.7 more O per nm², by the element", "Ti in place of the oxide's cation in the middle of the oxide, for monoclinic HfO₂ between electrodes, by the electrode"], "model": "The clean cell has 296 atoms and an area of 107 Å², with sides of 10.6 and 10.7 Å. It repeats the electrode and the oxide with no vacuum, so it's a shorted capacitor with two interfaces, whose outer planes of metal are 21.8 Å apart. The electrode is 5 atomic planes of rock-salt TiN(001). It's strained by +2.5% and −3.0% in the plane, to fit the oxide, which has r²SCAN's lattice. The oxide has 4 O atoms beyond its formula for each interface. From interface 1 to 2, its planes of 8 cations have 12, 16, 16, 16, 16, 16, 16 and 12 O atoms before, between and after them. The learned potential PET-MAD annealed its faces from 2200 K, with springs that kept the electrode whole and the layers from mixing. r²SCAN took the lowest of 3 such stacks, tried 14 local disturbances on it (none of the last round lowered it by over 0.06 eV), and relaxed its atoms and period. It is one model, and a real interface has many structures. ", "method": "Plane-wave PAW DFT, with waves that fade out about a cutoff of 510 eV and end at 561, a shifted 2×2×1 k-mesh and 0.2 eV of Gaussian smearing, extrapolated to none. The meta-GGA r²SCAN and the screened hybrid HSE06 each relaxed all the atoms, and the meta-GGA LAK is a single point on r²SCAN's structures. Each functional's last run had a search for lower electronic states, and a free spin unless a note says otherwise. A hybrid gives the oxide the widest gap of these, and is the least suited to the metal. The learned potential PET-MAD relaxed 14 starts at this site. r²SCAN relaxed 2 of the resulting forms, and then the lowest with its ions moved as for a higher and a lower charge. HSE06 began from r²SCAN's lowest, from any near rival of another charge, and with those moves if a level lay near the Fermi level. Before r²SCAN's lowest form was chosen, another learned potential relaxed 64 distortions of the best so far, which gave no new form to try. The lattice is the clean stack's. Every formation energy includes r²SCAN's step to a 4×4×1 mesh, which is −0.01 eV. The oxide's band edges are its bulk's in the same functional, lined up by the potential at its inner atoms. The cell is neutral, so any charge on the defect comes from the electrodes, whose Fermi level sets it. Every value is for this cell's 9.4 × 10¹³ defects per cm², with no correction to a lone defect. Inside the oxide that density favours smaller charges, lowers a positive defect's levels and raises a negative one's. No value has vibrations or temperature.", "known_errors": "Against 10 measured barriers for electrons, in stacks with stoichiometric interfaces, HSE06 was 1.34 eV off on average (42% of their size), mostly too low. That failed our check, as it did no better between like cases than predicting no change. Against 8 measured barriers for electrons, in stacks with oxidised interfaces, HSE06 was 0.80 eV off on average (25% of their size), mostly too low. That failed our check, as it did no better between like cases than predicting no change. A defect's shift of the barrier had the measured sign in 9 of 9 cases in HSE06, as a median over sites, though 7 of those medians were under 0.1 eV. No formation energy or size of a shift was checked. Where this model's barriers differ from a real gate's, a defect inside the oxide can take another charge there, and its energy differs by about its charge times that. In r²SCAN, doubling the cell's area (at one k-point) lowered the formation energies of charged defects inside the oxide by 0.07 to 0.21 eV in HfO₂ (four cases, averaging 3.5% of their mean size) and by 0.4 to 0.5 eV in SiO₂ (three, 23%). It moved two in amorphous Al₂O₃ by −0.1 and +0.7 eV, the second of which had rebuilt the small cell's glass, and two at an interface by up to 0.06 eV. A harder search, from other random starts, agreed within 0.02 eV in 22 of 23 sampled cases, and lowered one O vacancy in a glass by 1.4 eV (23%). Both used only PET-MAD. Further starts from another learned potential lowered 5 of 50 cases by over 0.1 eV, by a median of 0.4 eV (19%) and up to 4.8, and the method says whether this case had those. No search annealed, so a lower form can still be missed, above all in a glass.", "notes": ["In HSE06 charge 0 is only 0.05 eV higher."], "conventions": "A formation energy exchanges atoms with hcp Ti and hcp Hf. A solid element has its r²SCAN structure and no spin, and a hybrid's energy for a metal is a doubtful zero. Edges and peaks count from the Fermi level, and the near atoms' places from the defect, with z rising through the oxide from interface 1 to 2. The barrier runs from the Fermi level to the oxide's conduction edge, and HSE06's is for its own relaxed stack. The bands' shift fades towards a far electrode because the two are shorted. A peak is one in the density of Kohn–Sham states on the oxide's atoms near the defect, between −5 and +2.8 eV, and isn't a charge transition level. An orbital of both spins that lay wholly on those atoms would count as two states. The defect's charge state counts from the clean site, and is inferred from the count of electrons, the spin and the electrode's gain of Bader electrons, where those agree. Other charge states are given if they were found within 0.7 eV in r²SCAN, or 0.35 in HSE06. The electrode's gain is a tenth to four fifths of the charge, since the oxide's polarisation offsets part of it, and its outer layer can take part.", "the_site_in_the_clean_stack_in_r²SCAN": [{"atom": "Hf205", "bonds_angstrom": ["O 2.03", "O 2.06", "O 2.13", "O 2.13", "O 2.16", "O 2.24", "O 2.26"], "bader_charge": 2.73}], "formation_energy_eV": {"HSE06": 1.71, "LAK": 1.61, "r²SCAN": 1.79}, "inferred_charge_state": {"HSE06": "−1", "LAK": "0", "r²SCAN": "0"}, "other_charge_states_found_eV_higher": {"HSE06": {"0": 0.05}}, "electron_barrier_of_the_clean_interface_eV": {"HSE06": 1.87, "LAK": 1.81, "r²SCAN": 1.71}, "agreement_of_the_functionals": {"formation_energy": "the same sign in all, with a spread of 0.18 eV, or 11% of its mean size"}, "relaxed_structure": {"HSE06": {"bonds_angstrom": {"Ti297": {"O221": 2.01, "O197": 2.01, "O209": 2.08, "O219": 2.17, "O193": 2.19, "O189": 2.27, "O215": 2.36}}, "largest_move_of_a_host_atom_angstrom": {"within 5 Å": 0.06, "beyond": 0.06}, "near_atoms_angstrom": {"Ti297": [0.0, 0.0, 0.0], "O221": [0.96, -0.97, 1.47], "O197": [-0.02, -1.63, -1.18], "O209": [-1.66, -1.03, 0.72], "O219": [-1.19, 1.42, 1.12], "O193": [1.33, 0.91, -1.48], "O189": [-1.34, 0.94, -1.56], "O215": [1.48, 1.48, 1.08], "Hf201": [-1.69, -2.7, -0.44], "Hf226": [-2.58, 0.04, 2.14], "Hf225": [2.64, 0.07, 2.14], "Hf183": [0.1, 2.28, -2.54], "Hf231": [0.08, 2.29, 2.55], "Hf204": [-2.53, 2.3, -0.42], "Hf203": [2.72, 2.29, -0.42], "O185": [2.65, -1.67, -1.9], "O186": [-2.69, -1.66, -1.88]}}, "r²SCAN": {"bonds_angstrom": {"Ti297": {"O221": 1.87, "O197": 1.92, "O209": 2.02, "O193": 2.08, "O219": 2.11, "O189": 2.31, "O215": 2.34}}, "largest_move_of_a_host_atom_angstrom": {"within 5 Å": 0.11, "beyond": 0.04}}}, "other_minima_without_the_electronic_search": {"HSE06": [{"eV_higher": 0.05, "bonded_to": "seven O"}]}, "electrons": {"HSE06": {"oxide_edges_nearest_the_defect_in_the_clean_stack_eV": {"valence": -3.81, "conduction": 1.87}, "those_edges_as_the_layer_of_defects_shifts_them_eV": {"valence": -3.5, "conduction": 2.18}, "peaks_that_it_adds_in_that_gap": [{"eV": -0.73, "state": "filled", "states_on_the_near_atoms": 1.0, "mostly_on": ["Ti297"]}], "bader_electrons_gained_by_the_electrode": -0.45, "bader_charges": {"Ti297": 2.1, "O221": -1.34, "O197": -1.34, "O209": -1.34, "O219": -1.41, "O193": -1.4, "O189": -1.4}, "their_changes_from_the_clean_stack": {"O221": 0.02, "O197": 0.02, "O209": 0.03, "O219": 0.01, "O193": 0.01, "O189": 0.01}, "spin_on_the_near_atoms_muB": 0.98, "shift_of_the_oxide's_bands_eV_by_distance_from_that_interface": {"4 Å": 0.12, "7 Å": 0.26, "11 Å": 0.31, "15 Å": 0.24, "18 Å": 0.11}}, "LAK": {"oxide_edges_nearest_the_defect_in_the_clean_stack_eV": {"valence": -2.99, "conduction": 1.81}, "those_edges_as_the_layer_of_defects_shifts_them_eV": {"valence": -2.98, "conduction": 1.83}, "peaks_that_it_adds_in_that_gap": [{"eV": 0.58, "state": "empty", "states_on_the_near_atoms": 3.8, "mostly_on": ["Ti297"]}, {"eV": 1.05, "state": "empty", "states_on_the_near_atoms": 1.9, "mostly_on": ["Ti297"]}], "bader_electrons_gained_by_the_electrode": -0.01, "bader_charges": {"Ti297": 2.4, "O221": -1.27, "O197": -1.29, "O209": -1.31, "O193": -1.37, "O219": -1.38, "O189": -1.39}, "their_changes_from_the_clean_stack": {"O221": 0.09, "O197": 0.08, "O209": 0.06, "O193": 0.04, "O219": 0.03, "O189": 0.03}, "spin_on_the_near_atoms_muB": 0.0, "shift_of_the_oxide's_bands_eV_by_distance_from_that_interface": {"4 Å": 0.0, "7 Å": 0.0, "11 Å": 0.01, "15 Å": 0.02, "18 Å": 0.01}}, "r²SCAN": {"oxide_edges_nearest_the_defect_in_the_clean_stack_eV": {"valence": -2.87, "conduction": 1.71}, "those_edges_as_the_layer_of_defects_shifts_them_eV": {"valence": -2.86, "conduction": 1.72}, "peaks_that_it_adds_in_that_gap": [{"eV": 0.59, "state": "empty", "states_on_the_near_atoms": 3.8, "mostly_on": ["Ti297"]}, {"eV": 1.04, "state": "empty", "states_on_the_near_atoms": 1.9, "mostly_on": ["Ti297"]}], "bader_electrons_gained_by_the_electrode": -0.01, "bader_charges": {"Ti297": 2.35, "O221": -1.25, "O197": -1.26, "O209": -1.28, "O193": -1.35, "O219": -1.36, "O189": -1.37}, "their_changes_from_the_clean_stack": {"O221": 0.09, "O197": 0.08, "O209": 0.06, "O193": 0.04, "O219": 0.03, "O189": 0.02}, "spin_on_the_near_atoms_muB": 0.0, "shift_of_the_oxide's_bands_eV_by_distance_from_that_interface": {"4 Å": 0.0, "7 Å": 0.0, "11 Å": 0.01, "15 Å": 0.02, "18 Å": 0.01}}}, "run_times": ["search of the defect's forms with the learned potential PET-MAD (296 atoms): 158 s on 16 vCPUs (AMD EPYC).", "relaxation with r²SCAN (296 atoms): 136 s on 16 vCPUs (AMD EPYC).", "single point with r²SCAN, 4 runs (296 atoms): 256 to 672 s each on 32 vCPUs (AMD EPYC).", "relaxation with r²SCAN (296 atoms): 27 s on one H100.", "relaxation with r²SCAN (296 atoms): 34 s on one H200.", "relaxation with r²SCAN, 2 runs (296 atoms): 735 to 871 s each on 32 vCPUs (AMD EPYC).", "relaxations with a learned potential, and not DFT (296 atoms): 10 s on one shared H100.", "single point with HSE06 (296 atoms): 221 s on one H100.", "relaxation with HSE06 (296 atoms): 43 s on one H100.", "single point with HSE06, 3 runs (296 atoms): 195 to 306 s each on one H200.", "relaxation with HSE06, 2 runs (296 atoms): 73 to 127 s each on one H200.", "single point with LAK, 2 runs (296 atoms): 659 to 731 s each on 32 vCPUs (AMD EPYC)."]}